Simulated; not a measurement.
{"formula": "C11H16N2O2SiW", "space_group": "P-1", "property": "spin–orbit splittings at the band edges", "method": {"name": "r²SCAN with spin–orbit coupling", "program": "dft", "known_error": "In our tests on 11 semiconductors with no atom heavier than tellurium, r²SCAN's split-off energies were typically 5% under the measured ones (in Carrier and Wei, arXiv:cond-mat/0403409), while its gaps are usually too narrow, and its spin splittings have had only one test against measurement (Sakano et al., arXiv:1205.3005)."}, "notes": ["The bands, and so the gap, were made self-consistent with spin–orbit coupling, with no atom moved.", "The crystal has an inversion, which with time reversal keeps every level twofold, so no band's spins are split.", "Coordinates of k are in the reciprocal axes of the conventional cell.", "The remaining notes are on the crystal's structure and ground state.", "In a crystal of molecules, the gap in r²SCAN+rVV10 was typically 35 to 45% narrower than by G₀W₀ in our tests."], "values": {"r²SCAN_gap_without_the_coupling_eV": 2.41, "r²SCAN_gap_with_the_coupling_eV": 2.4, "valence_top_at": "near k = (0, 0.5, −0.33)", "conduction_bottom_at": "near k = (0.31, 0.21, −0.06)", "valence_spin_splitting_meV": 0, "valence_spin_splitting_coefficient_α_eV_Å": 0, "conduction_spin_splitting_meV": 0, "conduction_spin_splitting_coefficient_α_eV_Å": 0}, "structure": {"cell": {"a": 6.224, "b": 10.512, "c": 10.741, "alpha": 103.82, "beta": 95.32, "gamma": 93.74}, "sites": [["N", "2i", 0.0326, 0.3276, 0.1859], ["N", "2i", 0.1687, 0.3707, 0.2757], ["H", "2i", 0.0724, 1.0006, 0.1452], ["H", "2i", 0.174, 0.4079, 0.9078], ["H", "2i", 0.2076, 0.752, 0.4633], ["H", "2i", 0.1779, 0.8709, 0.6066], ["H", "2i", 0.1933, 0.7054, 0.6102], ["H", "2i", 0.1635, 0.4389, 0.6875], ["H", "2i", 0.2323, 0.0298, 0.4691], ["H", "2i", 0.2409, 0.6176, 0.1943], ["H", "2i", 0.2796, 0.1714, 0.9362], ["H", "2i", 0.2832, 0.1835, 0.2598], ["H", "2i", 0.2283, 0.1161, 0.6316], ["H", "2i", 0.212, 0.5026, 0.5541], ["H", "2i", 0.3959, 0.8724, 0.229], ["H", "2i", 0.4566, 0.3194, 0.3557], ["H", "2i", 0.4239, 0.4377, 0.6338], ["H", "2i", 0.4617, 0.1331, 0.5524], ["W", "2i", 0.149, 0.7407, 0.9659], ["Si", "2i", 0.1706, 0.2629, 0.4853], ["C", "2i", 0.0684, 0.3179, 0.8814], ["C", "2i", 0.0637, 0.8976, 0.1449], ["C", "2i", 0.1235, 0.1935, 0.8978], ["C", "2i", 0.1298, 0.7697, 0.5523], ["C", "2i", 0.1525, 0.6958, 0.1714], ["C", "2i", 0.2342, 0.8296, 0.1898], ["C", "2i", 0.2882, 0.2777, 0.3312], ["C", "2i", 0.2849, 0.1228, 0.5397], ["C", "2i", 0.2499, 0.4248, 0.6021], ["C", "2i", 0.315, 0.8646, 0.8945], ["C", "2i", 0.3888, 0.6339, 0.9193], ["O", "2i", 0.4154, 0.9402, 0.8543], ["O", "2i", 0.4681, 0.43, 0.1043]], "relaxed_in": "r²SCAN+rVV10", "starting_structure": "a measured one from the Crystallography Open Database"}, "ground_state": {"method": "r²SCAN+rVV10", "program": "dft", "energy_above_hull_meV_per_atom": 343, "magnetic_order": "none"}, "notes_on_the_results": {"notes": ["Without the coupling, neither edge is a threefold level that lies clear of the other bands, so no split-off energy is given.", "The remaining notes are on the crystal's structure and ground state.", "Its volume ends 6% smaller than in the measured structure from which it began. The calculation leaves out thermal and zero-point expansion."]}, "run_times": {"this_property": ["r²SCAN single point, 2 runs (66 atoms): 8 s (16 k-points) and 19 s (60 k-points) on 16 vCPUs (Intel Xeon).", "r²SCAN single point with band energies, 2 runs (66 atoms, 16 k-points): 16 s (bands at 44 k-points) and 25 s (bands at 75 k-points) on 16 vCPUs (Intel Xeon).", "r²SCAN+SOC single point with band energies (66 atoms, 16 k-points, with a search for the band edges over many further k-points): 31 s on 16 vCPUs (Intel Xeon).", "Together these used 26 vCPU-minutes."]}}